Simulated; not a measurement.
{"material": "NbZn3", "structure_type": "space group Pm-3m", "space_group": "Pm-3m (221)", "method": "Plane-wave PAW DFT, on a perfect, fully ordered crystal. r²SCAN, PBEsol and RPBE each relaxed it at 0 K within its space group, and searched its primitive cell for a lower electronic or magnetic state. Each keeps its own lattice. The main method is r²SCAN, whose lattice and moments any further method takes, with no such search. Spin–orbit coupling is left out unless it's named. Each film or square line is a flawless single crystal at 295 K, with the bulk's bands, and with walls that are assumed to scatter every electron diffusely. Grain boundaries, liners, surface states and confinement are left out, so the narrowest widths only show that model's limit. It's solved in the relaxation-time approximation, in which each state takes the transport time of the nearest patch of the Fermi surface in the bulk's full Boltzmann solution for scattering by phonons. A mean is over 192 evenly spread orientations, as for long grains in series.", "lab_check": "This model passed its lab check on elemental metals' films. With diffuse faces the main method differed from 16 measured rises in resistivity of thin single-crystal films, of 6 elemental metals and nearly all from one laboratory, by 39% on average (12 too low), where our limit for passing is 50%, and gave about half of the one magnet's. It differed from 12 less certain values by a factor of 1.5 on average. An earlier study of this model missed a stricter limit on more films. Lines are unchecked. No compound has a firm check.", "conventional_cell_by_method": {"r²SCAN": {"a_A": 3.9013}, "PBEsol": {"a_A": 3.878}, "RPBE": {"a_A": 3.9755}}, "primitive_cell_in_r²SCAN": {"vectors_A": [[3.9013, 0.0, 0.0], [0.0, 3.9013, 0.0], [0.0, 0.0, 3.9013]], "fractional_sites": [["Nb", 0.0, 0.0, 0.0], ["Zn", 0.0, 0.5, 0.5], ["Zn", 0.5, 0.0, 0.5], ["Zn", 0.5, 0.5, 0.0]]}, "largest_difference_from_a_fuller_solution_on_the_Cartesian_axes_at_5_to_20_nm_percent": {"r²SCAN": 0.5, "PBEsol": 0.6, "RPBE": 0.5, "r²SCAN with spin–orbit coupling": 0.6}, "widths_nm": [2, 3, 4, 5, 7, 10, 15, 20, 30, 50], "mean_resistivity_uohm_cm": {"r²SCAN": {"bulk": 11.5, "film": [43.0, 33.6, 28.6, 25.5, 21.7, 18.7, 16.3, 15.1, 13.8, 12.8], "line": [84.2, 60.3, 48.2, 40.9, 32.5, 26.1, 21.1, 18.6, 16.1, 14.2]}, "PBEsol": {"bulk": 10.6, "film": [41.1, 32.0, 27.2, 24.1, 20.5, 17.6, 15.3, 14.1, 12.8, 11.9], "line": [81.6, 58.2, 46.4, 39.3, 31.1, 24.8, 19.9, 17.5, 15.1, 13.2]}, "RPBE": {"bulk": 12.4, "film": [44.8, 35.1, 29.9, 26.7, 22.8, 19.8, 17.3, 16.0, 14.7, 13.7], "line": [87.0, 62.4, 50.0, 42.5, 33.8, 27.3, 22.1, 19.6, 17.0, 15.1]}, "r²SCAN with spin–orbit coupling": {"bulk": 11.6, "film": [43.1, 33.7, 28.7, 25.6, 21.8, 18.8, 16.4, 15.1, 13.9, 12.9], "line": [84.4, 60.4, 48.3, 41.0, 32.6, 26.2, 21.2, 18.7, 16.2, 14.2]}}, "least_and_most_of_the_orientations_tried_in_r²SCAN_uohm_cm": {"film": {"5 nm": [21.8, 29.2], "10 nm": [17.2, 20.4], "20 nm": [14.5, 15.8]}, "line": {"5 nm": [33.5, 45.2], "10 nm": [23.4, 28.3], "20 nm": [17.7, 19.7]}}, "by_top_face_in_r²SCAN_uohm_cm": {"(001), with the current along [100]": {"film": {"5 nm": 23.4, "10 nm": 18.3, "20 nm": 15.1}, "line": {"5 nm": 44.2, "10 nm": 27.7, "20 nm": 19.2}}, "(001), with the current at right angles to [100]": {"film": {"5 nm": 23.4, "10 nm": 18.3, "20 nm": 15.1}, "line": {"5 nm": 44.2, "10 nm": 27.7, "20 nm": 19.2}}, "(110), with the current along [001]": {"film": {"5 nm": 29.2, "10 nm": 20.4, "20 nm": 15.8}, "line": {"5 nm": 45.2, "10 nm": 28.3, "20 nm": 19.7}}, "(110), with the current at right angles to [001]": {"film": {"5 nm": 23.3, "10 nm": 17.7, "20 nm": 14.6}, "line": {"5 nm": 33.5, "10 nm": 23.4, "20 nm": 17.7}}, "(111), with the current along [10-1]": {"film": {"5 nm": 21.8, "10 nm": 17.2, "20 nm": 14.5}, "line": {"5 nm": 33.5, "10 nm": 23.4, "20 nm": 17.7}}, "(111), with the current at right angles to [10-1]": {"film": {"5 nm": 21.8, "10 nm": 17.2, "20 nm": 14.5}, "line": {"5 nm": 42.2, "10 nm": 26.4, "20 nm": 18.6}}}, "mean_resistivity_of_a_10_nm_line": {"range_across_methods_as_percent_of_their_mean": 9.4, "over_copper's_in_the_same_functional": {"r²SCAN": 3.21, "PBEsol": 3.09, "RPBE": 3.14, "r²SCAN with spin–orbit coupling": 3.22}}, "mean_resistivity_of_a_5_nm_line": {"range_across_methods_as_percent_of_their_mean": 7.8, "over_copper's_in_the_same_functional": {"r²SCAN": 2.82, "PBEsol": 2.74, "RPBE": 2.75, "r²SCAN with spin–orbit coupling": 2.83}}, "run_times": ["r²SCAN relaxation of the crystal, with a search for lower electronic states, in the DFT code (4 atoms): 30 s on 32 vCPUs (Intel Xeon).", "PBEsol relaxation of the crystal, with a search for lower electronic states, in the DFT code (4 atoms): 16 s on 32 vCPUs (Intel Xeon).", "RPBE relaxation of the crystal, with a search for lower electronic states, in the DFT code (4 atoms): 20 s on 32 vCPUs (Intel Xeon).", "r²SCAN phonons and phonon-limited resistivity, in the DFT code (4 atoms): 287 s on 32 vCPUs (Intel Xeon).", "PBEsol phonons and phonon-limited resistivity, in the DFT code (4 atoms): 216 s on 32 vCPUs (Intel Xeon).", "RPBE phonons and phonon-limited resistivity, in the DFT code (4 atoms): 186 s on 32 vCPUs (AMD EPYC).", "r²SCAN with spin–orbit coupling phonons and phonon-limited resistivity, in the DFT code (4 atoms): 1,963 s on 32 vCPUs (AMD EPYC 9755)."]}